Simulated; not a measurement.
{"formula": "Na4La3YTe8", "space_group": "R-3m", "property": "electric field gradients and quadrupole couplings", "method": {"name": "r²SCAN+rVV10", "program": "dft", "known_error": "In our tests on 74 crystals, 83 quadrupole couplings of various elements lay typically 10% from the measured ones, and within 25% four times in five, though small ones can be far off."}, "notes": ["The gradients are for atoms at rest. Vzz is the tensor's principal value of largest size. A coupling is the size of eQVzz/h, for the isotope's tabulated quadrupole moment Q (Stone, IAEA, INDC(NDS)-0833, 2021). A site's number counts its element's sites in the structure's order.", "Spin–orbit coupling is left out, which can move the gradients at and beside Te. In our tests it moved some heavy elements' by next to nothing, and Bi's in Bi₂Se₃ by over half.", "The remaining notes are on the crystal's structure and ground state.", "The gap in r²SCAN+rVV10 is typically 20 to 30% too narrow, by our tests.", "With spin–orbit coupling a gap in r²SCAN+rVV10 is usually too narrow, so it needn't be nearer the real one than the gap without."], "structure": {"cell": {"a": 9.126, "c": 22.226}, "sites": [["Na", "3a", 0, 0, 0], ["Na", "9e", 0.5, 0, 0], ["La", "9d", 0.5, 0, 0.5], ["Y", "3b", 0, 0, 0.5], ["Te", "6c", 0, 0, 0.2492], ["Te", "18h", 0.1616, 0.8384, 0.5806]], "relaxed_in": "r²SCAN+rVV10", "starting_structure": "a calculated one from the Alexandria database"}, "values": {"sites": {"Na1": {"Vzz_1e21_V_per_m2": 0.006, "asymmetry": 0.0, "Vzz_axis": "along c", "isotope": "23Na", "quadrupole_coupling_size_MHz": 0.016, "highest_NQR_line_MHz": 0.008}, "Na2": {"Vzz_1e21_V_per_m2": -0.026, "asymmetry": 0.13, "Vzz_axis": "at 43° to its shortest bond (to Te)", "isotope": "23Na", "quadrupole_coupling_size_MHz": 0.066, "highest_NQR_line_MHz": 0.033}, "La": {"Vzz_1e21_V_per_m2": 1.59, "asymmetry": 0.1, "isotope": "139La", "quadrupole_coupling_size_MHz": 7.93, "highest_NQR_line_MHz": 1.7}, "Y": {"Vzz_1e21_V_per_m2": 0.0}, "Te1": {"Vzz_1e21_V_per_m2": 0.71, "asymmetry": 0.0}, "Te2": {"Vzz_1e21_V_per_m2": 5.33, "asymmetry": 0.08}}}, "ground_state": {"method": "r²SCAN+rVV10", "program": "dft", "energy_above_hull_meV_per_atom": 5, "magnetic_order": "none"}, "notes_on_the_results": {"notes": ["At Y, Vzz is under 0.005 in size, and is counted as zero."]}, "run_times": {"this_property": ["r²SCAN+rVV10 single point with electric field gradients (16 atoms, 4×4×4 k-mesh): 47 s on 4 vCPUs (Intel Xeon)."]}}